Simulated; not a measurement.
{"formula": "Ca3Dy2UN6", "space_group": "C2/m", "property": "Bader charges", "method": {"name": "r²SCAN, with Bader's analysis of the density", "program": "our DFT code", "known_error": "In our tests on ten compounds of lanthanides with 4f in the core, our DFT code's charge on the lanthanide was 0.03 to 0.08 e higher than VASP's, and no other element's differed by more."}, "notes": ["A Bader charge is not an oxidation state: in a salt it's usually smaller, and in an alloy it also counts how the atoms share the space.", "Our own script averages the atoms' charges, and gives any maximum of the density on a bond between two like atoms of a non-metal or metalloid to those atoms.", "The values leave out spin–orbit coupling.", "The remaining notes are on the crystal's structure and ground state.", "Dy is calculated as trivalent, with its 4f electrons held in the core, so their moment and levels are left out. Its PAW file is pslibrary's, regenerated with an added f projector that was set by agreement with VASP.", "In our tests against measurement, r²SCAN bound U₂N₃ too strongly, by 0.12 to 0.15 eV per atom, though it had UN's formation energy right.", "The gap in r²SCAN is typically 20 to 30% too narrow, by our tests.", "With spin–orbit coupling a gap in r²SCAN is usually too narrow, so it needn't be nearer the real one than the gap without.", "The ground state's values with spin–orbit coupling are our DFT code's without it, plus the changes that VASP finds in r²SCAN, since our DFT code can't add it with our PAW files that hold 4f electrons in the core."], "caution": "The crystal's structure or ground state is in some doubt; see the notes after the results.", "structure": {"cell": {"a": 5.998, "b": 10.391, "c": 6.02, "beta": 109.45}, "sites": [["Ca", "2a", 0, 0, 0], ["Ca", "4g", 0, 0.3331, 0], ["Dy", "4h", 0, 0.1667, 0.5], ["U", "2d", 0, 0.5, 0.5], ["N", "4i", 0.2643, 0, 0.7154], ["N", "8j", 0.2286, 0.3449, 0.7208]], "relaxed_in": "r²SCAN", "starting_structure": "a calculated one from the Alexandria database"}, "values": {"mean_charges_e": {"Ca": 1.45, "Dy": 1.91, "U": 2.44, "N": -1.77}, "mean_basin_volumes_Å3": {"Ca": 12.3, "Dy": 14.1, "U": 15.1, "N": 16.1}}, "ground_state": {"method": "r²SCAN", "program": "our DFT code", "energy_above_hull_meV_per_atom": 0, "magnetic_order_without_4f_moments": "none"}, "notes_on_the_results": {"notes": ["The remaining notes are on the crystal's structure and ground state.", "The ground state's band edges weren't searched for again with spin–orbit coupling, so its gap with that may be too wide."]}, "run_times": {"this_property": ["Our DFT code, r²SCAN single point with Bader charges (12 atoms, 240 k-points): 29 s on 4 vCPUs (Intel Xeon)."]}}